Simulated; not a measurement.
{"formula": "NaIrIO6", "space_group": "P312", "property": "orbital make-up of the electronic states", "method": {"name": "r²SCAN, with Löwdin's projections of the states", "program": "our DFT code", "known_error": "In our tests on 61 crystals, our DFT code and VASP agreed within 0.05 eV on a centre and 1 point on a share nine times in ten, but another choice of orbitals often changes a share by 10 to 60% of itself, and typically moves a centre by 0.1 eV, or by 0.3 for an early metal's d and 0.7 for a metal's p."}, "notes": ["Our DFT code projects the states on free atoms' orbitals, made orthogonal by Löwdin's method, and our own script averages over energy, so counts and shares are approximate.", "A shell's centre is the mean energy of the middle 80% of its filled states, over all its element's atoms, and its marks are the means around their 10% and 90% points. Its count includes its share of the bonds, so a formally empty shell has one too.", "What a shell has below the lowest energy that is counted, as in the 2s bands of N, O and F, is left out, so its count can be short.", "Energies are from the valence-band top, and states are counted down to −12 eV. A shell may have gaps between its marks, so its centre is a mean and needn't be a level. Weight in a distant band can pull a mark far out, and the centre too.", "The shares of the highest filled and the lowest empty state are means over any states that are degenerate with them. Those within 0.3 eV can differ, since a flatter band nearby can outweigh that state.", "The rest of the states lies in shells that aren't named, such as most elements' outer s, or in no orbital, as between the atoms. Most metals' empty p shells aren't projected on, so their neighbours' counts and shares take in part of that weight.", "These states are calculated without spin–orbit coupling, which would split I 5p and Ir 5d.", "The remaining notes are on the crystal's structure and ground state.", "The magnetic orders were compared without spin–orbit coupling, which is strong on Ir, and can change which is lowest.", "r²SCAN can choose the wrong magnetic order, or give one to a crystal that really has none."], "caution": "The crystal's structure or ground state is in some doubt; see the notes after the results.", "values": {"filled_shells": {"Ir 5d": {"electrons_per_atom": 6.6, "centre_eV": -3.54, "lower_mark_eV": -7.4, "upper_mark_eV": -0.4}, "I 5p": {"electrons_per_atom": 1.6, "centre_eV": -7.61, "lower_mark_eV": -8.4, "upper_mark_eV": -4.0}, "O 2p": {"electrons_per_atom": 4.8, "centre_eV": -4.08, "lower_mark_eV": -7.3, "upper_mark_eV": -1.8}}, "shares_within_0.3_eV_of_the_valence_band_top_percent": {"Ir 5d": 56, "O 2p": 40, "I 5p": 1, "the rest": 2}, "shares_within_0.3_eV_of_the_conduction_band_bottom_percent": {"Ir 5d": 57, "O 2p": 39, "I 5p": 1, "the rest": 3}, "shares_of_the_highest_filled_state_percent": {"Ir 5d": 53, "O 2p": 44, "I 5p": 1, "the rest": 2}, "shares_of_the_lowest_empty_state_percent": {"Ir 5d": 59, "O 2p": 35, "I 5p": 3, "the rest": 3}}, "structure": {"cell": {"a": 5.201, "c": 5.06}, "sites": [["Na", "1a", 0, 0, 0], ["Ir", "1d", "1/3", "2/3", 0.5], ["I", "1f", "2/3", "1/3", 0.5], ["O", "6l", 0.3718, 0.0081, 0.7088]], "relaxed_in": "r²SCAN", "starting_structure": "a calculated one from the Alexandria database"}, "ground_state": {"method": "r²SCAN", "program": "our DFT code", "energy_above_hull_meV_per_atom": 58, "magnetic_order": "antiferromagnetic", "kind_of_order_is_decided_in_this_method": false}, "notes_on_the_results": {"notes": ["The remaining notes are on the crystal's structure and ground state.", "The magnetic order is undecided, since the lowest states are too close to rank with confidence.", "A distortion to a lower symmetry strains the crystal by up to 1.4% and shifts atoms by up to 0.06 Å, which is averaged out in the structure that is given.", "Without a U, the gap in r²SCAN of a compound with moments on an open d shell can be several times too narrow."]}, "run_times": {"this_property": ["Our DFT code, r²SCAN single point with density of states (18 atoms, 147 k-points, 864-point k-mesh for the density of states, spin-polarised): 3.9 min on 16 vCPUs (Intel Xeon)."]}}